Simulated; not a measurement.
{"formula": "CaPdAg2", "space_group": "Cmcm", "property": "relaxed structure and formation energy", "method": {"name": "r²SCAN", "program": "dft", "known_error": "On alloys and other crystals with few anions or none in our tests, it missed measured formation enthalpies by 0.05 eV per atom and volumes by 1.5% on average. Its competing phases and elements may have used any of our builds. Put on one zero, their energies agreed within 0.13 meV per atom in nine of ten, but about one magnetic run in fifty ended in another state."}, "notes": ["A learned potential took the relaxation's first steps, and DFT finished it. No distortion of lower symmetry was looked for, except any that an order of spins or orbitals brings, so the crystal may be unstable against one.", "The hull is built from a list of measured and predicted phases of these elements, in the same method. Most of those were relaxed by a learned potential and then loosely by DFT, which in a few left the potential's cell as it was.", "In our tests the cohesive energies of 22 transition metals missed by 0.4 eV per atom on average, and a compound carries its elements' errors in proportion.", "The states at the Fermi level are averaged over about 0.1 eV.", "The formation energy is relative to fcc Ca, fcc Pd (ferromagnetic in r²SCAN, unlike the real metal; the moments lower that metal by about 10 meV per Pd atom) and fcc Ag.", "Our list of phases has no other structure of this formula, so none was compared."], "structure": {"cell": {"a": 4.41, "b": 9.87, "c": 7.521}, "sites": [["Ca", "4c", 0, 0.0731, 0.25], ["Pd", "4c", 0, 0.7821, 0.25], ["Ag", "8f", 0, 0.3635, 0.0576]], "relaxed_in": "r²SCAN", "before_relaxation": {"source": "a calculated one from the Alexandria database", "space_group": "Cmcm", "cell": {"a": 4.46, "b": 9.926, "c": 7.629}, "sites": [["Ca", "4c", 0, 0.0731, 0.25], ["Pd", "4c", 0, 0.7816, 0.25], ["Ag", "8f", 0, 0.3625, 0.0578]]}}, "values": {"formation_energy_eV_per_atom": -0.35, "energy_above_hull_meV_per_atom": 41, "cohesive_energy_eV_per_atom": 3.33, "band_gap_eV": 0.0, "states_at_fermi_level_per_eV_per_atom": 0.34, "unenhanced_sommerfeld_coefficient_mJ_per_K2_per_mol_of_atoms": 0.8, "density_g_per_cm3": 7.35, "volume_Å3_per_atom": 20.46, "magnetic_order": "none", "dimensions_of_bonding": 3, "is_polar": false, "nearest_neighbours_Å": {"Pd–Ag": 2.72, "Ca–Pd": 2.87}, "neighbours": {"Ca": "3 Pd (1 at 2.87 and 2 at 3.02 Å) and 10 Ag (2 at 3.21, 4 at 3.26 and 4 at 3.35 Å)", "Pd": "6 Ag (2 at 2.72 and 4 at 2.76 Å) and 3 Ca (1 at 2.87 and 2 at 3.02 Å)", "Ag": "3 Pd (1 at 2.72 and 2 at 2.76 Å), 4 Ag (1 at 2.83, 1 at 2.89 and 2 at 3.26 Å) and 5 Ca (1 at 3.21, 2 at 3.26 and 2 at 3.35 Å)"}, "lowest_mixture_of_other_formulas": [{"formula": "Ca2Ag7", "space_group": "Cmcm", "share_of_atoms": 0.562, "formation_energy_eV_per_atom": -0.218, "structure_is_from": "the Materials Project"}, {"formula": "CaPd2", "space_group": "Fd-3m", "share_of_atoms": 0.375, "formation_energy_eV_per_atom": -0.716, "structure_is_from": "the Materials Project"}, {"formula": "Ag", "share_of_atoms": 0.062}], "energy_above_that_mixture_meV_per_atom": 41}, "notes_on_the_results": {"notes": ["No lower state came from starting with parallel or opposed spins."]}, "run_times": {"relaxation_and_ground_state": ["The learned potential PET-MAD, first guess at the structure, which DFT may not use (8 atoms): 12 s on 4 vCPUs (AMD EPYC).", "r²SCAN single point, 8 runs (8 atoms): from 12 s (240 k-points, light settings) to 26 s (240 k-points, spin-polarised, light settings) on 4 vCPUs (AMD EPYC), summing to 2.3 min.", "r²SCAN single point, 4 runs (16 atoms, spin-polarised, light settings): from 15 s (120 k-points) to 23 s (128 k-points) on 16 vCPUs (AMD EPYC), summing to 73 s.", "r²SCAN relaxation (8 atoms, 240 k-points, 5 steps): 11 s on 16 vCPUs (AMD EPYC).", "r²SCAN single point with band energies (8 atoms, 288 k-points, bands at 244 k-points): 19 s on 16 vCPUs (AMD EPYC).", "Together these used 37 vCPU-minutes."]}}